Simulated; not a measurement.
{"formula": "CaV4O6", "space_group": "P2_1/m", "property": "altermagnetism and spin splitting", "method": {"name": "r²SCAN+U (U = 1 eV on V)", "program": "dft", "known_error": "Its classing of a given order agreed with a second analysis for all 137 antiferromagnets in our tests, so it is as sure as the calculated order and structure."}, "notes": ["The remaining notes are on the crystal's structure and ground state.", "In our tests on oxides, the gap in r²SCAN with a U missed measured ones by 0.5 eV on average, and was about as often too wide as too narrow.", "r²SCAN+U can choose the wrong magnetic order, or give one to a crystal that really has none.", "With a U, an order of the d orbitals can distort a crystal far more than it really does."], "structure": {"cell": {"a": 3.039, "b": 15.339, "c": 5.14, "beta": 106.02}, "sites": [["Ca", "2e", 0.1485, 0.25, 0.3141], ["V", "4f", 0.0978, 0.6344, 0.1856], ["V", "4f", 0.3774, 0.5425, 0.7165], ["O", "2a", 0, 0, 0], ["O", "2e", 0.8133, 0.25, 0.6637], ["O", "4f", 0.2633, 0.0825, 0.5481], ["O", "4f", 0.4629, 0.6551, 0.9112]], "relaxed_in": "r²SCAN+U (U = 1 eV on V)", "starting_structure": "a calculated one from the Materials Project"}, "values": {"is_altermagnet": false, "largest_spin_moment_within_a_sphere_μB": 1.77, "best_other_order_less_best_altermagnet_meV_per_magnetic_atom": -139}, "ground_state": {"method": "r²SCAN+U", "program": "dft", "energy_above_hull_meV_per_atom": 17, "magnetic_order": "antiferromagnetic"}, "notes_on_the_results": {"notes": ["In the calculated order, spins are parallel out to 2.85 Å, and opposed in all of the V1–V2 pairs at 2.98 Å and in all of the V2–V2 pairs at 3.02 Å. An element's sites are numbered as they come in the structure. The real crystal's pattern can be another.", "It isn't an altermagnet, since a translation takes one spin's atoms to the other's, which makes the two spins' bands the same at every k-point. Of the orders that were searched, the best altermagnet lies 139 meV per V higher. That compares the best order of each sort on the structure and k-points of the search's rougher runs, and so leaves out what each gains by relaxing.", "The remaining notes are on the crystal's structure and ground state.", "The crystal's relaxation began in space group Cmcm with 22 atoms in the primitive cell, and didn't keep that symmetry."]}}